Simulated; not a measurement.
{"formula": "KPO2F2", "space_group": "Pnma", "property": "band gap", "method": {"name": "HSE06, without phonons or spin–orbit coupling, but for the values that name the coupling", "program": "dft"}, "notes": ["Coordinates of k are in the reciprocal axes of the conventional cell."], "structure": {"cell": {"a": 7.803, "b": 6.218, "c": 7.624}, "sites": [["K", "4c", 0.145, 0.25, 0.1396], ["P", "4c", 0.1012, 0.25, 0.6902], ["O", "8d", 0.1039, 0.0419, 0.7834], ["F", "4c", 0.2492, 0.25, 0.5501], ["F", "4c", 0.4479, 0.25, 0.9442]], "relaxed_in": "r²SCAN", "starting_structure": "a measured one from the Crystallography Open Database"}, "values": {"band_gap_eV": 7.38, "gap_type": "indirect", "valence_top_at": "zone-boundary point k = (0.5, 0, 0.5)", "conduction_bottom_at": "Γ", "least_direct_gap_eV": 7.42, "least_direct_gap_at": "Γ", "band_gap_with_spin_orbit_eV": 7.38}, "ground_state": {"method": "r²SCAN", "program": "dft", "energy_above_hull_meV_per_atom": 4, "band_gap_eV": 6.23, "magnetic_order": "none"}, "notes_on_the_results": {"notes": ["Spin–orbit coupling doesn't change the gap in r²SCAN on this structure, and so is taken not to change HSE06's."], "on_the_method": {"known_error": "In our tests on 19 crystals other than halides to which it gave over 6 eV, HSE06 missed the measured gap, mostly an edge of absorption, by 0.65 eV on average, and was usually too narrow."}}, "run_times": {"this_property": ["HSE06 single point with band energies (24 atoms, 3×3×3 k-mesh, bands at 8 k-points): 28 s on 16 vCPUs (AMD EPYC).", "r²SCAN+SOC single point with band energies (24 atoms, 36 k-points, with a search for the band edges over many further k-points): 20 s on 16 vCPUs (AMD EPYC).", "Together these used 13 vCPU-minutes.", "Of these, the runs added for a study of the band edges with spin–orbit coupling (methods run: r²SCAN+SOC) used 5.3 vCPU-minutes.", "A calculation may also rest on runs that weren't added for it."]}}